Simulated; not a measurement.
{"formula": "LaCu2Al2", "space_group": "I4/mmm", "property": "relaxed structure and formation energy", "method": {"name": "r²SCAN", "program": "dft", "known_error": "On alloys and other crystals with few anions or none in our tests, it missed measured formation enthalpies by 0.05 eV per atom and volumes by 1.5% on average. Its competing phases and elements may have used any of our builds. Put on one zero, their energies agreed within 0.13 meV per atom in nine of ten, but about one magnetic run in fifty ended in another state."}, "notes": ["A learned potential took the relaxation's first steps, and DFT finished it. No distortion of lower symmetry was looked for, except any that an order of spins or orbitals brings, so the crystal may be unstable against one.", "The hull is built from a list of measured and predicted phases of these elements, in the same method. Most of those were relaxed by a learned potential and then loosely by DFT, which in a few left the potential's cell as it was.", "In our tests the cohesive energies of 22 transition metals missed by 0.4 eV per atom on average, and a compound carries its elements' errors in proportion.", "The states at the Fermi level are averaged over about 0.1 eV.", "The formation energy is relative to double hcp La, fcc Cu and fcc Al."], "structure": {"cell": {"a": 4.396, "c": 9.81}, "sites": [["La", "2a", 0, 0, 0], ["Cu", "4d", 0, 0.5, 0.25], ["Al", "4e", 0, 0, 0.3652]], "relaxed_in": "r²SCAN", "before_relaxation": {"source": "a calculated one from the Alexandria database", "space_group": "I4/mmm", "cell": {"a": 4.415, "c": 9.836}, "sites": [["La", "2a", 0, 0, 0], ["Cu", "4d", 0, 0.5, 0.25], ["Al", "4e", 0, 0, 0.3669]]}}, "values": {"formation_energy_eV_per_atom": -0.372, "energy_above_hull_meV_per_atom": 66, "cohesive_energy_eV_per_atom": 4.15, "band_gap_eV": 0.0, "states_at_fermi_level_per_eV_per_atom": 0.57, "unenhanced_sommerfeld_coefficient_mJ_per_K2_per_mol_of_atoms": 1.33, "density_g_per_cm3": 5.61, "volume_Å3_per_atom": 18.96, "magnetic_order": "none", "dimensions_of_bonding": 3, "is_polar": false, "nearest_neighbours_Å": {"Cu–Al": 2.47, "La–Cu": 3.29}, "neighbours": {"La": "8 Cu at 3.29 Å and 10 Al (8 at 3.38 and 2 at 3.58 Å)", "Cu": "4 Al at 2.47 Å, 4 Cu at 3.11 Å and 4 La at 3.29 Å", "Al": "4 Cu at 2.47 Å, 1 Al at 2.65 Å and 5 La (4 at 3.38 and 1 at 3.58 Å)"}, "lowest_mixture_of_other_formulas": [{"formula": "La2Cu5Al5", "space_group": "Pmmm", "share_of_atoms": 0.8, "formation_energy_eV_per_atom": -0.451, "structure_is_from": "Alexandria"}, {"formula": "LaCuAl", "space_group": "Pnma", "share_of_atoms": 0.2, "formation_energy_eV_per_atom": -0.386, "structure_is_by_analogy": true}], "energy_above_that_mixture_meV_per_atom": 66}, "notes_on_the_results": {"notes": ["Another structure of this formula, one from Alexandria in space group I4/mmm too but with its atoms arranged differently, lies 47 meV per atom below the crystal. That structure has a formation energy of −0.418 eV per atom and 18.6 Å³ per atom, and is listed with 5 atoms in its primitive cell. On its own mesh of k-points, that structure's gap is zero in r²SCAN.", "No lower state came from starting with parallel or opposed spins."]}, "run_times": {"relaxation_and_ground_state": ["The learned potential PET-MAD, first guess at the structure, which DFT may not use (5 atoms): 26 s on 4 vCPUs (AMD EPYC).", "r²SCAN single point, 11 runs: from 7 s (5 atoms, 400 k-points, light settings) to 29 s (10 atoms, 216 k-points, spin-polarised, light settings) on 4 vCPUs (Intel Xeon), summing to 2.3 min.", "r²SCAN single point (10 atoms, 256 k-points, spin-polarised, light settings): 19 s on 16 vCPUs (Intel Xeon).", "r²SCAN relaxation, 2 runs (5 atoms, 5 steps): 11 s (400 k-points) and 23 s (972 k-points) on 4 vCPUs (Intel Xeon).", "r²SCAN single point with band energies (5 atoms, 512 k-points, bands at 199 k-points): 14 s on 4 vCPUs (Intel Xeon).", "Together these used 19 vCPU-minutes."]}}